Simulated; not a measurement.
{"formula": "HfNi4Al3", "space_group": "R-3m", "property": "optical response and colour of a metal", "method": {"name": "r²SCAN", "program": "dft", "known_error": "In our tests on 21 metals, its reflectance near 633 nm missed the measured one by 4 percentage points in the median, but by 19 to 28 in copper, TiN and AuAl₂, and in an earlier test by 38 in VN."}, "notes": ["The spectrum is that of independent particles, without local fields or spin–orbit coupling. The free electrons' damping isn't calculated, but taken as 0.1 eV. The transitions between bands are smeared by 0.1 eV, and their lifetimes, which would smooth peaks and dips, are left out.", "A reflectance is a flat surface's at normal incidence, and the colour is that of its mirror reflection in daylight. They and ε are means over polarisations. The film is free-standing and has that mean ε, and the sunlight is AM1.5G. The sphere is far smaller than the wavelength, and a value for a range is a mean over photon energy.", "The lowest plasmon is taken as the first energy at which ε₁ rises through zero with an ε₂ under 2, or under 5 if that zero is sharp. The strongest peak of energy loss can lie far higher. Over 8 eV ε₁ often grazes zero, so the plasmon can be many eV wide, and another zero could have counted. Its energy hasn't been tested against measurement."], "caution": "The crystal's structure or ground state is in some doubt; see the notes after the results.", "structure": {"cell": {"a": 4.15, "c": 20.65}, "sites": [["Hf", "3a", 0, 0, 0], ["Ni", "6c", 0, 0, 0.1268], ["Ni", "6c", 0, 0, 0.3811], ["Al", "3b", 0, 0, 0.5], ["Al", "6c", 0, 0, 0.2471]], "relaxed_in": "r²SCAN", "starting_structure": "a guess, made by putting other elements into a known structure and scaling its cell"}, "values": {"unscreened_plasma_energy_of_free_electrons_eV": 4.74, "least_unscreened_plasma_energy_over_polarisations_eV": 4.63, "polarisation_of_plasmon_and_onset": "none, as they are those of the mean ε", "lowest_plasmon_eV": 17.06, "interband_onset_eV": null, "reflectance_percent": {"450 nm": 44, "550 nm": 47, "633 nm": 49, "650 nm": 50}, "permittivity_at_633_nm": {"ε1": 0.21, "ε2": 15}, "interband_ε2": {"0.5 eV": 47, "0.75 eV": 34, "1 eV": 25, "1.25 eV": 18, "1.5 eV": 17, "2 eV": 14, "3 eV": 12, "5 eV": 11}, "colour_CIELAB": {"L*": 74, "a*": 2, "b*": 3, "C*": 3}, "sunlight_absorbed_by_an_opaque_piece_percent": 44, "daylight_through_a_10_nm_film_percent": 31, "width_of_hyperbolic_range_eV": 0.0, "absorption_of_a_small_sphere_in_water_um2_per_um3": {"400 to 700 nm": 17, "700 to 1350 nm": 7.1}, "mean_interband_ε2_from_800_to_2500_nm": 26}, "ground_state": {"method": "r²SCAN", "program": "dft", "energy_above_hull_meV_per_atom": 57, "magnetic_order": "none"}, "notes_on_the_results": {"notes": ["The free electrons' plasma energy is 4.74 eV (4.8 across c and 4.6 along c). The mean ε₁ first rises through zero at 1.94 eV, but with an ε₂ of 15 that is too damped to count as a plasmon. The lowest zero that is sharp, or has little loss, is the plasmon at 17.06 eV.", "The mean ε₂ of the transitions between bands is already over 1 at 0.3 eV, the lowest energy that is looked at, so no onset is given. A clear window, in which it stays under 1 just above the plasmon, is looked for only where the plasmon lies under 5 eV.", "At 633 nm, by axis, ε is 1.6 + 15i across c and −2.5 + 14i along c. Depending on the polarisation, it reflects 47% across c and 52% along c, a contrast of 5 points.", "The absorption of a small sphere of it in water has no strong, clear peak between 0.5 and 5 eV, but rises to 42 μm² per μm³ by 5 eV. The sphere's plasmon needs ε₁ near −3.5 and a small ε₂.", "From 1.59 eV to 2.39 eV, ε₁ is negative for one polarisation and positive for another, and that is the widest of several such stretches. But to count as hyperbolic it has to be larger in size than ε₂ in both, and no such range is 0.05 eV wide. Within that stretch it comes nearest at 2.00 eV, where ε is 1.9 + 15i across c and −2.0 + 14i along c.", "The remaining notes are on the crystal's structure and ground state.", "The crystal's relaxation moved far from the starting structure."]}, "run_times": {"this_property": ["r²SCAN single point with independent-particle optics (8 atoms, 784 k-points, 113 bands, k·p interpolation between the k-points): 2.1 min on 4 vCPUs (Intel Xeon)."]}}